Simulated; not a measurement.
{"material": "amorphous Zr₄₃Ti₂₄Sc₁₉Hf₁₄ oxide", "family": "amorphous high-κ oxides", "design": {"base": "Zr", "second": "Ti", "second_percent": 24, "third": "Hf", "third_percent": 14, "fourth": "Sc", "fourth_percent": 19, "nitrogen": 0}, "nominal_atomic_percent": {"Hf": 4.82, "O": 65.58, "Sc": 6.54, "Ti": 8.26, "Zr": 14.8}, "method": "The learned potential PET-MAD-S 1.6 cooled 6 melts of about 99 atoms (starting temperature 3200 to 4300 K) at 70 to 250 K/ps, with its pressure corrected to DFT's, to 45% of their starting temperature, and then to 300 K in a few ps. r²SCAN+rVV10 then relaxed each glass's atoms and volume at 0 K. Springs kept the hot anions from pairing. So fast a quench leaves more disorder than a real glass has, and the composition may really crystallise or unmix. VASP then calculated the cells in r²SCAN+rVV10 at one k-point, without spin. A cell counts as relaxed if no force is over 0.15 eV/Å. A learned potential proposes how the ions follow a strain or a field, and directions in which it slides are pinned. That can leave one cell's modulus a fifth too high. The moduli are Voigt's averages, an upper bound. Neighbours are counted within 1.32 times the cation's usual distance to its three nearest anions, and their means are over the cations. The mean bond length averages each kind of bond's median. The formation energy is from the elements' crystals and molecules, whose runs had their own cutoff and k-meshes, with no correction. The electrons' responses are plain r²SCAN's. The spectrum is of independent electrons on a finer mesh, with the empty bands raised by HSE06's shift. Tauc's line is fitted where α is 30,000 to 200,000 per cm, and no gap is given where it ends well below the cells' lowest transitions. The index is at 633 nm, from ε∞ in a finite field, with that spectrum's dispersion.", "check_against_measurements": {"summary": "Against measurements on dense films and bulk glasses of oxides and oxynitrides, this method's mean error, and its root-mean-square error in a change, were: density 1% low and 5% (45 cases); Young's modulus 18% low and 21% (29 cases); index 1% high and 3% (34 cases); dielectric constant κ 3% low and 37% (76 cases); Tauc gap 13% low and 23% (31 cases, and 1 with no value). Over amorphous materials of all sorts, they were 1% high and 2% for 50 bond lengths, and 1% high and 13% for 53 coordination numbers. No formation energy or thermal conductivity was compared.", "properties": {"density": {"bar": "met", "least_change_taken_as_resolved": "12%"}, "Young's modulus": {"bar": "missed, with an error in a change of 21% (23% among films), against a bar of 11% and 64% for predicting no change", "least_change_taken_as_resolved": "26%"}, "refractive index": {"bar": "missed, with an error in a change of 4.1% among films, against a bar of 3.5% and 19% for predicting no change", "least_change_taken_as_resolved": "7%"}, "dielectric constant κ": {"bar": "missed, with an error in a change of 37% (45% among films), against a bar of 15% and 90% for predicting no change", "least_change_taken_as_resolved": "57%"}, "Tauc gap": {"bar": "missed, with an error in a change of 23%, against a bar of 9% and 39% for predicting no change", "least_change_taken_as_resolved": "26%"}, "mean bond length": {"bar": "missed, with an error in a change of 2.7% among films, against a bar of 2% and 22% for predicting no change", "least_change_taken_as_resolved": "4%"}, "mean coordination number": {"bar": "missed, with an error in a change of 13% (15% among films), against a bar of 10% and 69% for predicting no change", "least_change_taken_as_resolved": "17%"}}}, "known_limit": "In the comparison with measurements, five of nine films with much La or Zr had a calculated κ of 1.6 to 1.8 times the measured one, though two of LaLuO₃ had a third too little. So a rise in κ that comes from adding either may not be real.", "density_g_per_cm3": {"mean": 5.492, "standard_error": 0.061, "cells": 6}, "youngs_modulus_gpa": {"mean": 138.684, "standard_error": 3.21, "cells": 6}, "refractive_index": {"mean": 2.206, "standard_error": 0.015, "cells": 4}, "static_dielectric_constant": {"mean": 25.186, "standard_error": 1.324, "cells": 4}, "tauc_gap_ev": {"mean": 4.411, "standard_error": 0.049, "cells": 4}, "mean_coordination": {"mean": 6.26, "standard_error": 0.039, "cells": 6}, "mean_bond_length_angstrom": {"mean": 2.085, "standard_error": 0.002, "cells": 6}, "formation_energy_ev_per_atom": {"mean": -3.616, "standard_error": 0.004, "cells": 6}, "reuss_lower_bound_on_youngs_modulus_gpa": 128.799, "neighbours": {"Hf": {"O": {"number": 6.586, "median_distance_angstrom": 2.105}}, "O": {"Hf": {"number": 0.491, "median_distance_angstrom": 2.105}, "Sc": {"number": 0.609, "median_distance_angstrom": 2.13}, "Ti": {"number": 0.686, "median_distance_angstrom": 1.917}, "Zr": {"number": 1.496, "median_distance_angstrom": 2.136}}, "Sc": {"O": {"number": 6.237, "median_distance_angstrom": 2.13}}, "Ti": {"O": {"number": 5.449, "median_distance_angstrom": 1.917}}, "Zr": {"O": {"number": 6.614, "median_distance_angstrom": 2.136}}}, "spectrum": {"note": "Near and below the gap it includes the defect states that so fast a quench leaves.", "photon_energy_ev": [3.4, 3.9, 4.4, 4.9, 5.4, 5.9, 6.4, 6.9, 7.4], "epsilon_2": [0.0, 0.0, 0.033, 0.426, 1.574, 2.605, 3.629, 4.616, 5.542]}, "notes_on_the_results": {"remarks": ["2 of the 6 melts showed Bragg peaks at first, and ended amorphous only when cooled again, faster.", "HSE06's highest filled and lowest empty levels at Γ, which may be a defect's, lie 4.18, 4.46, 4.18, 4.45 eV apart in the cells. It puts the six levels on each side of the gap 1.21 eV further apart, on average, than r²SCAN does.", "Tauc's line is fitted to the cells' mean r²SCAN spectrum of independent electrons, raised by that much, where α is 30,000 to 200,000 cm⁻¹. α first reaches 10,000 cm⁻¹ at 4.60 eV and 100,000 cm⁻¹ at 5.20 eV.", "The cells' own indices are 2.242, 2.172, 2.212, 2.197, and those cells' mean density is 5.435 g/cm³."]}, "run_times": ["melt and quench on the learned potential PET-MAD-S 1.6 (with VASP's single points, to correct its pressure), 6 runs (96 to 102 atoms): 6,128 to 10,470 s each on 4 vCPUs (AMD EPYC).", "r²SCAN+rVV10 relaxation in VASP, 6 runs (96 to 102 atoms): 484 to 1,971 s each on 16 vCPUs (AMD EPYC).", "r²SCAN response to a field in VASP, 4 runs (96 to 102 atoms): 1,230 to 2,163 s each on 16 vCPUs (AMD EPYC, Intel Xeon).", "r²SCAN+rVV10 force constants in VASP, 4 runs (96 to 102 atoms): 636 to 807 s each on 16 vCPUs (AMD EPYC, Intel Xeon).", "r²SCAN+rVV10 elastic constants in VASP, 6 runs (96 to 102 atoms): 1,171 to 1,468 s each on 16 vCPUs (AMD EPYC, Intel Xeon).", "HSE06 levels in VASP, 4 runs (96 to 102 atoms): 226 to 401 s each on 16 vCPUs (AMD EPYC, Intel Xeon).", "r²SCAN optical spectrum in VASP, 4 runs (96 to 102 atoms): 835 to 1,731 s each on 16 vCPUs (AMD EPYC, Intel Xeon)."]}